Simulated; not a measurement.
{"formula": "Ag2Te3Se4", "space_group": "C2/c", "property": "band gap", "method": {"name": "HSE06, without phonons or spin–orbit coupling, but for the values that name the coupling", "program": "dft", "known_error": "In our tests HSE06 closed several narrow gaps, of up to 0.3 eV, and an optical one of 0.75 eV. A zero can also be false where the real crystal has a lower symmetry."}, "notes": ["The calculation keeps the crystal's symmetry, so it could miss a gap that needs orbitals or charges to order, or atoms to pair."], "structure": {"cell": {"a": 12.766, "b": 11.038, "c": 7.591, "beta": 111.01}, "sites": [["Ag", "8f", 0.2164, 0.1013, 0.3638], ["Te", "4e", 0, 0.3909, 0.25], ["Te", "8f", 0.1324, 0.1221, 0.9648], ["Se", "8f", 0.1042, 0.2481, 0.5111], ["Se", "8f", 0.1683, 0.3897, 0.024]], "relaxed_in": "r²SCAN+rVV10", "starting_structure": "a calculated one from the Alexandria database"}, "values": {"band_gap_eV": 0.0, "band_gap_with_spin_orbit_eV": 0.0}, "ground_state": {"method": "r²SCAN+rVV10", "program": "dft", "energy_above_hull_meV_per_atom": 88, "band_gap_eV": 0.0, "band_gap_with_spin_orbit_eV": 0.0, "magnetic_order": "none"}, "notes_on_the_results": {"notes": ["When HSE06 is made self-consistent with spin–orbit coupling, there is still no gap."]}, "run_times": {"this_property": ["HSE06 single point with band energies (18 atoms, 36 k-points, bands at 10 k-points): 82 s on 32 vCPUs (Intel Xeon).", "HSE06 single point (18 atoms, 36 k-points): 52 s on 32 vCPUs (Intel Xeon).", "r²SCAN+SOC single point with band energies (18 atoms, 60 k-points, with a search for the band edges over many further k-points): 2.1 min on 16 vCPUs (Intel Xeon).", "HSE06+SOC single point with band energies (18 atoms, 36 k-points, bands at 3 k-points): 35 min on 8 vCPUs (Intel Xeon).", "r²SCAN single point (18 atoms, 24 k-points): 13 s on 4 vCPUs (Intel Xeon).", "r²SCAN single point (18 atoms, 175 k-points): 32 s on 16 vCPUs (Intel Xeon).", "r²SCAN single point with band energies (18 atoms, 96 k-points, bands at 162 k-points): 60 s on 16 vCPUs (Intel Xeon).", "Together these used 6.9 vCPU-hours."]}}